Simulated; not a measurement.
{"formula": "V2CoPt", "space_group": "P4/mmm", "property": "Bader charges", "method": {"name": "r²SCAN, with Bader's analysis of the density", "program": "our DFT code", "known_error": "In our tests on over 100 crystals, our DFT code's and VASP's mean charges of an element differed by 0.01 e in the median, and by about 0.3 e at most, in perchlorates, where our DFT code's match a calculation with all the electrons."}, "notes": ["A Bader charge is not an oxidation state: in a salt it's usually smaller, and in an alloy it also counts how the atoms share the space.", "Our own script averages the atoms' charges, and gives any maximum of the density on a bond between two like atoms of a non-metal or metalloid to those atoms.", "Electrons between the atoms, as in an electride, count as an atom's unless the density has a maximum there.", "The values leave out spin–orbit coupling.", "The remaining notes are on the crystal's structure and ground state.", "r²SCAN puts the magnetic metals Cr, Fe and Co too low in energy beside many of their compounds, so one that has been made can seem unstable, most of all where that element is among its competing phases.", "r²SCAN can give a metal moments that are too large, or that the real one lacks, and can choose the wrong order."], "structure": {"cell": {"a": 3.72, "c": 3.724}, "sites": [["V", "2e", 0, 0.5, 0.5], ["Co", "1a", 0, 0, 0], ["Pt", "1c", 0.5, 0.5, 0]], "relaxed_in": "r²SCAN", "starting_structure": "a calculated one, made by putting other elements into a structure from the Materials Project or the Crystallography Open Database and relaxing it with the learned potential PET-OMat"}, "values": {"mean_charges_e": {"V": 0.98, "Co": -0.34, "Pt": -1.61}, "mean_basin_volumes_Å3": {"V": 9.9, "Co": 12.3, "Pt": 19.4}}, "ground_state": {"method": "r²SCAN", "program": "our DFT code", "energy_above_hull_meV_per_atom": 63, "magnetic_order": "antiferromagnetic"}, "run_times": {"this_property": ["Our DFT code, r²SCAN single point with Bader charges (8 atoms, 1,944 k-points, spin-polarised): 46 s on 16 vCPUs (AMD EPYC)."]}}